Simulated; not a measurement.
{"formula": "LiGeTaO5", "space_group": "P2_1/c", "property": "large polarons", "method": {"name": "r²SCAN, by Fröhlich's model and Feynman's solution of it, from the band masses, the Born charges and the vibrations at Γ", "program": "dft", "known_error": "In our tests on six simple semiconductors and halides, the electrons' coupling lay within 20% of the value that follows from measurements in five (listed by Devreese, arXiv:cond-mat/0004497) and was half of it in CuCl (whose measured phonon we took from memory), and holes, edges of d or f bands and compounds of Pb, Bi or Po weren't tested."}, "notes": ["Spin–orbit coupling is left out. Where an edge is made of the levels of Ta, other than s levels, it can change that carrier's mass severalfold, and the other values change with the mass.", "Masses are in electron masses, at the polar phonons' energy from each band edge, and α is the Fröhlich coupling. The model leaves out short-range forces, which can trap a carrier whatever its α.", "Here k is in the reciprocal vectors of the cell that is given.", "The remaining notes are on the crystal's structure and ground state.", "In a wide-gap oxide of Ti, V, Nb, Ta, Mo or W, the gap in r²SCAN is typically 0 to 15% below the measured edge of absorption, by our tests."], "structure": {"cell": {"a": 7.597, "b": 8.067, "c": 7.535, "beta": 119.61}, "sites": [["Li", "4e", 0.25, 0.0585, 0.4551], ["Ge", "4e", 0.2498, 0.1126, 0.0082], ["Ta", "4e", 0.2495, 0.7411, 0.2421], ["O", "4e", 0.0516, 0.2443, 0.3994], ["O", "4e", 0.2456, 0.511, 0.6959], ["O", "4e", 0.2515, 0.5129, 0.3204], ["O", "4e", 0.2512, 0.6809, 0.9993], ["O", "4e", 0.449, 0.2451, 0.6005]], "relaxed_in": "r²SCAN", "starting_structure": "a measured one from the Crystallography Open Database"}, "values": {"electron_frohlich_coupling": 3.55, "electron_polaron_binding_meV": 279, "electron_polaron_mass_m_e": 3.5, "hole_frohlich_coupling": 6.13, "hole_polaron_binding_meV": null, "hole_polaron_mass_m_e": null, "mean_longitudinal_polar_phonon_meV": 75}, "ground_state": {"method": "r²SCAN", "program": "dft", "energy_above_hull_meV_per_atom": 5, "magnetic_order": "none"}, "notes_on_the_results": {"notes": ["ε∞ is 3.65 and ε₀ is 18.0, and 1/ε∞ − 1/ε₀, as a mean over directions, is 0.214. The longitudinal polar modes that screen most lie between 37 and 114 meV. One mean stands for them only roughly.", "Electrons, at the zone-boundary point k = (0.5, 0.5, 0): the conductivity mass is 1.3, and α uses ⟨√m⟩² = 1.4, over 2 bands. Summed over the polar modes, α is 3.55, and with a mean phonon of 75 meV the length √(ħ/2mω) is 6.0 Å. The polaron is bound by 279 meV, and its mass is 3.5. With the band's anisotropy, the coupling is taken to add to the polaron's mass as α = 4.22 would in a round band. The bands' mixing, which is left out, would make the polaron heavier. By direction and band, the masses run from about 0.69 to 4.9 or more, so one mass stands for them only roughly. So heavy a carrier, with so short a length, may really be a small polaron, which this model doesn't describe.", "Holes, at the zone-boundary point k = (0.5, 0.5, 0): the conductivity mass is 3.3, and α uses ⟨√m⟩² = 4.2, over 2 bands. Summed over the polar modes, α is 6.13, and with a mean phonon of 74 meV the length √(ħ/2mω) is 3.5 Å. The polaron is bound by 512 meV, and its mass is 54. With the band's anisotropy, the coupling is taken to add to the polaron's mass as α = 7.17 would in a round band. The bands' mixing, which is left out, would make the polaron heavier. By direction and band, the masses run from about 1.9 to 23 or more, so one mass stands for them only roughly. The polaron's binding and mass count as no value, since so strongly coupled a carrier may well trap itself and hop, which a large polaron's model doesn't describe."]}, "run_times": {"this_property": ["r²SCAN DFPT Γ-point phonons, permittivity and Born charges with their ground state (32 atoms, 3×3×3 k-mesh, further k-points of its own for the field's response): 2.6 min on 16 vCPUs (Intel Xeon).", "r²SCAN single point with band energies (32 atoms, 3×3×3 k-mesh, bands at 105 k-points): 18 s on 16 vCPUs (AMD EPYC).", "r²SCAN single point with band energies (32 atoms, 3×3×3 k-mesh, bands at 6 k-points): 20 s on 4 vCPUs (Intel Xeon).", "Together these used 48 vCPU-minutes."]}}